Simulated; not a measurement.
{"formula": "Yb2RhRuO6", "space_group": "C2/m", "property": "electric field gradients and quadrupole couplings", "method": {"name": "r²SCAN", "program": "dft", "known_error": "In our tests on 74 crystals, none a known magnet or with a U, 83 quadrupole couplings lay typically 10% from the measured ones, but small ones can be far off, and in four salts with nearly degenerate d orbitals Fe's Mössbauer splittings were mostly 1.6 to 3 times too large."}, "notes": ["The gradients are for atoms at rest. Vzz is the tensor's principal value of largest size. A coupling is the size of eQVzz/h, for the isotope's tabulated quadrupole moment Q (Stone, IAEA, INDC(NDS)-0833, 2021). A site's number counts its element's sites in the structure's order.", "Spin–orbit coupling is left out, which can move the gradients at and beside Yb. In our tests it moved some heavy elements' by next to nothing, and Bi's in Bi₂Se₃ by over half.", "The gradients are those of the magnetic state, whose order, uneven filling of the orbitals or slight distortion can give a site a gradient or an asymmetry that the structure's symmetry forbids. Where it makes a site's atoms differ, the largest is given. An NQR line leaves out the hyperfine field of that order, which would split it.", "The remaining notes are on the crystal's structure and ground state.", "r²SCAN binds trivalent Yb too weakly, by about 0.6 eV for each Yb atom beyond its usual error, and divalent YbCl₂ by 0.4, in our tests against measurement. It also puts Yb's filled 4f levels too high, which narrows the gap of a compound of divalent Yb or closes it.", "The magnetic orders were compared without spin–orbit coupling, which is strong on Ru, and can change which is lowest.", "r²SCAN can give a metal moments that are too large, or that the real one lacks, and can choose the wrong order."], "caution": "Some of these results are doubtful; see the notes after them.", "structure": {"cell": {"a": 9.493, "b": 5.38, "c": 5.469, "beta": 124.3}, "sites": [["Yb", "4i", 0.2505, 0, 0.724], ["Rh", "2a", 0, 0, 0], ["Ru", "2d", 0, 0.5, 0.5], ["O", "4i", 0.2529, 0, 0.1314], ["O", "8j", 0.0733, 0.2479, 0.3294]], "relaxed_in": "r²SCAN", "starting_structure": "a calculated one from the Alexandria database"}, "values": {"sites": {"Yb": {"Vzz_1e21_V_per_m2": null}, "Rh": {"Vzz_1e21_V_per_m2": 1.59, "asymmetry": 0.63}, "Ru": {"Vzz_1e21_V_per_m2": 10.0, "asymmetry": 0.35, "isotope": "101Ru", "quadrupole_coupling_size_MHz": 112, "highest_NQR_line_MHz": 32.7}, "O1": {"Vzz_1e21_V_per_m2": 10.0, "asymmetry": 0.07, "Vzz_axis": "at 21° to its shortest bond (to Ru)", "isotope": "17O", "quadrupole_coupling_size_MHz": 6.21, "highest_NQR_line_MHz": 1.86}, "O2": {"Vzz_1e21_V_per_m2": 8.47, "asymmetry": 0.06, "Vzz_axis": "at 21° to its shortest bond (to Ru)", "isotope": "17O", "quadrupole_coupling_size_MHz": 5.24, "highest_NQR_line_MHz": 1.57}}}, "ground_state": {"method": "r²SCAN", "program": "dft", "energy_above_hull_meV_per_atom": 113, "magnetic_order": "ferromagnetic", "kind_of_order_is_decided_in_this_method": false}, "notes_on_the_results": {"notes": ["In 10²¹ V/m², Vzz comes out as −21.1 (asymmetry 0.67) at Yb. That isn't given as a value, since the f shell may be partly filled, and this calculation can't be relied on for which of its orbitals are filled.", "By Löwdin's projections, O1's p orbital along the axis of Vzz holds 1.49 electrons, and the two across it 1.73 each on average; O2's p orbital along the axis of Vzz holds 1.51 electrons, and the two across it 1.71 each on average. These counts move charge from anions to cations, so they compare only between sites with like neighbours, and to about 0.03 electron. In our tests such counts followed large changes of a gradient, but not always those of about 10%.", "At Rh and Ru, a coarser mesh of k-points may change the gradient by up to a quarter, or by 0.04 × 10²¹ V/m² where it is small.", "The remaining notes are on the crystal's structure and ground state.", "The magnetic order is undecided, since the lowest states are too close to rank with confidence.", "With an open 4f shell on Yb, the crystal may really have a gap: in our tests r²SCAN left none in NaYbS₂, to which HSE06 gave 2.2 eV."]}, "run_times": {"this_property": ["r²SCAN single point with electric field gradients, 2 runs (10 atoms, spin-polarised): 4.6 min (1,536 k-points) and 13 min (15×15×15 k-mesh) on 16 vCPUs (Intel Xeon).", "r²SCAN single point (10 atoms, 1,024 k-points, spin-polarised): 4.3 min on 16 vCPUs (Intel Xeon).", "Together these used 5.9 vCPU-hours."]}}